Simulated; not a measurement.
{"formula": "KVS3", "space_group": "P2_1/m", "property": "band gap", "method": {"name": "HSE06, without phonons or spin–orbit coupling, but for the values that name the coupling", "program": "dft", "known_error": "We have no test on such crystals, and in our tests on other compounds of early transition metals HSE06 was usually wider than the measured gap, mostly an edge of absorption, by 0.4 to 1.0 eV."}, "notes": ["HSE06's band edges were sought on its k-mesh, at points where the ground state's bands lie at or near their edges, and where its own levels pointed to a narrower gap. So a place that symmetry doesn't fix is usually taken from those bands, and is only rough.", "The change that spin–orbit coupling makes to the gap is from HSE06 made self-consistent with it.", "Coordinates of k are in the reciprocal axes of the conventional cell."], "caution": "The crystal's structure or ground state is in some doubt; see the notes after the results.", "structure": {"cell": {"a": 6.19, "b": 6.184, "c": 6.651, "beta": 109.68}, "sites": [["K", "2e", 0.2063, 0.25, 0.3167], ["V", "2e", 0.5731, 0.25, 0.9484], ["S", "2e", 0.8462, 0.25, 0.8349], ["S", "4f", 0.3319, 0.509, 0.7614]], "relaxed_in": "r²SCAN+rVV10", "starting_structure": "a calculated one from the Alexandria database"}, "values": {"band_gap_eV": 0.66, "gap_type": "indirect", "valence_top_at": "near k = (0.32, 0, −0.55)", "conduction_bottom_at": "Γ", "least_direct_gap_eV": 0.8, "least_direct_gap_at": "near k = (0.31, 0, −0.36)", "band_gap_with_spin_orbit_eV": 0.66, "least_direct_gap_with_spin_orbit_eV": 0.8}, "ground_state": {"method": "r²SCAN+rVV10", "program": "dft", "energy_above_hull_meV_per_atom": 66, "band_gap_eV": 0.0, "magnetic_order": "none"}, "notes_on_the_results": {"notes": ["The structure was relaxed as a metal's, since r²SCAN+rVV10 leaves it no gap.", "The remaining notes are on the crystal's structure and ground state.", "The ground state's bands, in r²SCAN+rVV10, touch or overlap only slightly, and that functional can close a real gap."]}, "run_times": {"this_property": ["HSE06 single point with band energies, 10 runs (10 atoms): from 13 s (40 k-points, bands at 5 k-points) to 34 s (40 k-points, bands at 11 k-points) on 16 vCPUs, summing to 3.5 min.", "HSE06 single point, 3 runs (10 atoms): from 10 s (40 k-points) to 14 s (24 k-points) on 16 vCPUs (Intel Xeon), summing to 38 s.", "r²SCAN+SOC single point with band energies (10 atoms, 120 k-points, with a search for the band edges over many further k-points): 16 s on 16 vCPUs (AMD EPYC).", "HSE06+SOC single point with band energies, 3 runs (10 atoms, 40 k-points): from 1.7 min (bands at 3 k-points) to 2.8 min (bands at 11 k-points) on 16 vCPUs (Intel Xeon), summing to 6.9 min.", "r²SCAN single point, 2 runs (10 atoms): 5 s (36 k-points) and 8 s (150 k-points) on 4 vCPUs (AMD EPYC).", "r²SCAN single point (10 atoms, 352 k-points): 7 s on 16 vCPUs (Intel Xeon).", "r²SCAN single point with band energies, 2 runs (10 atoms, 192 k-points): 7 s (bands at 35 k-points) and 18 s (bands at 289 k-points) on 16 vCPUs (Intel Xeon).", "r²SCAN single point with band energies (10 atoms, 192 k-points, bands at 9 k-points): 9 s on 4 vCPUs (AMD EPYC).", "Together these used 3.2 vCPU-hours."]}}